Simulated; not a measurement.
{"formula": "Ti3O", "space_group": "P-31c", "property": "surface energy and work function", "of": {"face": "(1 1 -2 2)", "termination": "3 Ti, with 2 O at 0.15 Å beneath it as cut"}, "method": {"name": "r²SCAN on a slab", "program": "dft", "known_error": "In our r²SCAN tests, work functions were 0.2 eV too low on average and up to 0.7 (37 faces of 16 crystals), and five elements' mean surface energies within 21% of measurement; compounds' are untested."}, "notes": ["The surface stress is rough: in our test on one face of a metal, it went from 0.8 to 1.9 N/m with the mesh and the thickness.", "The cut breaks 43.9 Ti–Ti (2.80 to 3.06 Å) and 8.4 Ti–O (2.11 Å) bonds per nm², for the two new faces together.", "The slab is bare and stoichiometric. A learned potential (PET-OMat) chose its cut and starting positions, from which r²SCAN relaxed it. A reconstruction may have been missed, and no other thickness was tried.", "The remaining notes are on the crystal's structure and ground state.", "A real form can lie above another if it is made at high pressure or temperature. DFT can also misrank two forms, as r²SCAN puts rutile above anatase, and hcp Co above bcc."], "caution": "The crystal's structure or ground state is in some doubt; see the notes after the results.", "structure": {"cell": {"a": 5.133, "c": 9.468}, "sites": [["Ti", "12i", -0.0067, 0.3272, 0.6174], ["O", "2a", 0, 0, 0.25], ["O", "2c", "1/3", "2/3", 0.25]], "relaxed_in": "r²SCAN", "starting_structure": "a measured one from the Crystallography Open Database", "slab": {"atoms": 80, "thickness_A": 11.3, "surface_cell": {"a": 8.89, "b": 10.77, "gamma": 90.0}}}, "values": {"surface_energy_J_per_m2": 1.96, "work_function_eV": 3.78, "tensile_surface_stress_averaged_over_directions_N_per_m": 2.2, "outer_atoms_move_out_from_slab_middle_A": {"Ti": -0.09}}, "ground_state": {"method": "r²SCAN", "program": "dft", "energy_above_hull_meV_per_atom": 6, "magnetic_order": "none"}, "notes_on_the_results": {"notes": ["The remaining notes are on the crystal's structure and ground state.", "The crystal lies 6 meV per atom above another structure of this formula, one from our own calculations in space group Cmmm."]}, "run_times": {"this_property": ["The learned potential PET-OMat, first guess at the structure, which DFT may not use (16 atoms): 8 s on 4 vCPUs (AMD EPYC).", "The learned potential PET-OMat, screening and relaxations of candidate slabs, 3 runs (at most 112 atoms): from 32 s (1 face) to 2.4 min (14 faces) on 16 vCPUs (Intel Xeon), summing to 3.8 min.", "r²SCAN relaxation in a fixed cell, 4 runs (cell with vacuum): from 1.7 min (32 atoms, 64 k-points, 5 steps) to 30 min (64 atoms, 40 k-points, 8 steps) on 16 vCPUs, summing to 48 min.", "r²SCAN single point, 8 runs: from 11 s (16 atoms, 847 k-points) to 6.1 min (64 atoms, 77 k-points, cell with vacuum) on 16 vCPUs (AMD EPYC), summing to 17 min.", "Together these used 18 vCPU-hours.", "These runs were for 4 cuts of its faces together."]}}